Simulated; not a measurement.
{"material": "amorphous Si₆₀Al₄₀ oxynitride with 33% N", "family": "silicate glasses and oxynitrides", "design": {"base": "Si", "second": "Al", "second_percent": 40, "third": null, "third_percent": 0, "fourth": null, "fourth_percent": 0, "nitrogen": 33}, "nominal_atomic_percent": {"Al": 15.72, "N": 20.03, "O": 40.67, "Si": 23.58}, "method": "One cell of this glass, which learned potentials quenched from the melt and DFT then relaxed. One cell's values scatter about the glass's. Springs kept the hot anions from pairing. So fast a quench leaves more disorder than a real glass has, and the composition may really crystallise or unmix. VASP then calculated the cells in r²SCAN+rVV10 at one k-point, without spin. A cell counts as relaxed if no force is over 0.15 eV/Å. A learned potential proposes how the ions follow a strain or a field, and directions in which it slides are pinned. That can leave one cell's modulus a fifth too high. The moduli are Voigt's averages, an upper bound. Neighbours are counted within 1.32 times the cation's usual distance to its three nearest anions, and their means are over the cations. The mean bond length averages each kind of bond's median. The formation energy is from the elements' crystals and molecules, whose runs had their own cutoff and k-meshes, with no correction. The electrons' responses are plain r²SCAN's. The spectrum is of independent electrons on a finer mesh, with the empty bands raised by HSE06's shift. Tauc's line is fitted where α is 30,000 to 200,000 per cm, and no gap is given where it ends well below the cells' lowest transitions. The index is at 633 nm, from ε∞ in a finite field, with that spectrum's dispersion.", "check_against_measurements": {"summary": "Against measurements on dense films and bulk glasses of oxides and oxynitrides, this method's mean error, and its root-mean-square error in a change, were: density 1% low and 5% (45 cases); Young's modulus 18% low and 21% (29 cases); index 1% high and 3% (34 cases); dielectric constant κ 3% low and 37% (76 cases); Tauc gap 13% low and 23% (31 cases, and 1 with no value). Over amorphous materials of all sorts, they were 1% high and 2% for 50 bond lengths, and 1% high and 13% for 53 coordination numbers. No formation energy or thermal conductivity was compared.", "properties": {"density": {"bar": "met", "least_change_taken_as_resolved": "12%"}, "Young's modulus": {"bar": "missed, with an error in a change of 21% (23% among films), against a bar of 11% and 64% for predicting no change", "least_change_taken_as_resolved": "26%"}, "refractive index": {"bar": "missed, with an error in a change of 4.1% among films, against a bar of 3.5% and 19% for predicting no change", "least_change_taken_as_resolved": "7%"}, "dielectric constant κ": {"bar": "missed, with an error in a change of 37% (45% among films), against a bar of 15% and 90% for predicting no change", "least_change_taken_as_resolved": "45%"}, "Tauc gap": {"bar": "missed, with an error in a change of 23%, against a bar of 9% and 39% for predicting no change", "least_change_taken_as_resolved": "26%"}, "mean bond length": {"bar": "missed, with an error in a change of 2.7% among films, against a bar of 2% and 22% for predicting no change", "least_change_taken_as_resolved": "4%"}, "mean coordination number": {"bar": "missed, with an error in a change of 13% (15% among films), against a bar of 10% and 69% for predicting no change", "least_change_taken_as_resolved": "17%"}}}, "atoms_in_the_cell": {"Al": 15, "N": 21, "O": 41, "Si": 25}, "density_g_per_cm3": 2.945, "youngs_modulus_gpa": 159.688, "mean_coordination": 4.025, "mean_bond_length_angstrom": 1.723, "formation_energy_ev_per_atom": -2.31, "static_dielectric_constant": 7.435, "refractive_index": 1.767, "tauc_gap_ev": 5.305, "bulk_modulus_gpa": 110.0, "shear_modulus_gpa": 63.467, "electronic_dielectric_constant": 3.061, "hse06_gap_between_levels_at_gamma_ev": 4.387, "failures": [], "structure_from_the_learned_potential": {"cubic_cell_side_angstrom": 10.517, "positions_angstrom": {"Al": [[6.236, 3.892, 6.546], [4.552, 1.792, 7.73], [3.583, 2.492, 1.686], [8.425, 8.005, 4.597], [7.615, 0.487, 4.447], [9.16, 7.48, 0.934], [2.313, 0.713, 5.694], [8.861, 2.3, 7.0], [4.582, 6.365, 5.534], [6.72, 6.155, 9.835], [9.919, 10.018, 6.539], [9.936, 5.31, 5.281], [10.23, 10.416, 3.585], [1.236, 1.62, 10.484], [5.718, 1.432, 2.802]], "N": [[3.898, 4.77, 4.315], [7.527, 6.755, 0.812], [4.232, 2.205, 3.382], [1.382, 4.346, 2.811], [6.008, 0.954, 8.464], [8.877, 9.782, 4.882], [3.312, 5.426, 9.263], [4.913, 2.658, 6.202], [3.408, 6.71, 6.868], [9.792, 8.852, 10.353], [1.32, 7.409, 8.769], [5.038, 6.466, 2.523], [7.998, 6.322, 8.574], [10.145, 3.623, 1.365], [5.319, 7.221, 9.146], [1.178, 4.849, 5.39], [7.729, 3.601, 7.506], [9.948, 1.34, 10.438], [7.509, 10.485, 10.209], [3.244, 7.707, 0.457], [5.372, 1.803, 0.911]], "O": [[6.178, 4.061, 2.238], [1.889, 1.93, 1.637], [0.047, 2.632, 6.751], [0.034, 1.644, 3.381], [8.099, 1.937, 5.423], [0.797, 9.034, 3.458], [1.683, 3.16, 9.867], [4.727, 9.959, 10.105], [3.767, 4.221, 1.515], [2.242, 0.318, 9.957], [5.082, 7.97, 4.987], [3.782, 8.983, 2.984], [10.062, 6.444, 1.967], [8.727, 0.563, 7.576], [5.432, 5.448, 6.995], [6.613, 4.146, 4.82], [5.951, 10.401, 3.88], [7.425, 7.827, 3.21], [1.276, 5.732, 0.386], [9.106, 4.143, 4.233], [2.831, 0.993, 7.433], [7.749, 2.766, 0.482], [10.0, 7.02, 4.594], [1.35, 8.141, 5.977], [3.645, 10.285, 5.187], [9.562, 8.387, 7.528], [0.653, 9.97, 8.139], [9.145, 10.174, 2.053], [7.18, 8.98, 7.873], [6.069, 4.548, 10.132], [9.74, 5.333, 6.984], [0.679, 0.205, 5.559], [9.446, 4.065, 9.396], [7.364, 1.935, 3.262], [2.113, 6.777, 3.779], [2.376, 3.793, 7.46], [3.061, 9.075, 7.931], [7.731, 7.233, 5.981], [5.517, 8.401, 1.243], [4.139, 2.827, 9.067], [2.36, 2.486, 5.265]], "Si": [[2.243, 7.772, 7.296], [4.625, 9.368, 4.346], [6.303, 3.411, 0.701], [0.967, 7.788, 4.412], [2.259, 10.372, 8.454], [2.14, 5.146, 4.08], [4.71, 8.354, 10.207], [9.098, 10.421, 0.432], [0.656, 2.796, 2.473], [9.3, 2.951, 0.069], [6.543, 7.231, 2.032], [3.993, 2.973, 4.854], [1.335, 3.476, 6.315], [7.814, 3.211, 4.323], [4.038, 7.764, 1.97], [8.017, 7.615, 7.507], [2.28, 6.571, 10.016], [5.872, 0.634, 10.169], [4.749, 4.797, 2.655], [0.051, 8.55, 8.896], [8.714, 4.831, 8.115], [0.407, 5.132, 1.601], [7.396, 10.487, 8.444], [2.855, 3.792, 8.999], [4.394, 6.166, 8.142]]}}, "structure_relaxed_by_dft": {"cubic_cell_side_angstrom": 10.506, "positions_angstrom": {"Al": [[6.238, 3.885, 6.537], [4.541, 1.785, 7.715], [3.571, 2.494, 1.685], [8.417, 7.988, 4.586], [7.607, 0.481, 4.441], [9.143, 7.479, 0.943], [2.306, 0.711, 5.683], [8.858, 2.292, 6.994], [4.591, 6.356, 5.532], [6.709, 6.161, 9.826], [9.909, 10.004, 6.528], [9.93, 5.311, 5.28], [10.231, 10.405, 3.598], [1.236, 1.607, 10.49], [5.718, 1.421, 2.784]], "N": [[3.903, 4.764, 4.315], [7.515, 6.747, 0.813], [4.234, 2.201, 3.372], [1.378, 4.342, 2.816], [5.994, 0.943, 8.444], [8.866, 9.765, 4.884], [3.307, 5.421, 9.253], [4.92, 2.65, 6.191], [3.411, 6.7, 6.858], [9.772, 8.842, 10.341], [1.311, 7.391, 8.757], [5.026, 6.468, 2.518], [7.998, 6.327, 8.571], [10.128, 3.616, 1.372], [5.312, 7.225, 9.131], [1.189, 4.854, 5.396], [7.726, 3.594, 7.508], [9.935, 1.339, 10.422], [7.496, 10.475, 10.197], [3.231, 7.702, 0.455], [5.361, 1.815, 0.903]], "O": [[6.184, 4.081, 2.218], [1.879, 1.921, 1.653], [0.052, 2.619, 6.743], [0.028, 1.644, 3.398], [8.092, 1.931, 5.418], [0.804, 9.027, 3.438], [1.698, 3.147, 9.881], [4.708, 9.96, 10.099], [3.764, 4.218, 1.508], [2.236, 0.308, 9.956], [5.087, 7.961, 4.983], [3.767, 8.987, 2.986], [10.047, 6.443, 1.978], [8.719, 0.558, 7.567], [5.433, 5.435, 6.989], [6.617, 4.15, 4.81], [5.946, 10.39, 3.87], [7.414, 7.837, 3.205], [1.267, 5.72, 0.392], [9.115, 4.137, 4.23], [2.824, 0.986, 7.423], [7.732, 2.766, 0.463], [9.995, 7.013, 4.589], [1.358, 8.137, 5.963], [3.65, 10.281, 5.196], [9.55, 8.377, 7.509], [0.653, 9.955, 8.125], [9.142, 10.17, 2.06], [7.164, 8.973, 7.842], [6.056, 4.556, 10.103], [9.733, 5.323, 6.98], [0.678, 0.193, 5.538], [9.446, 4.076, 9.397], [7.357, 1.933, 3.255], [2.117, 6.768, 3.763], [2.371, 3.767, 7.462], [3.063, 9.052, 7.942], [7.721, 7.209, 5.964], [5.507, 8.402, 1.242], [4.142, 2.818, 9.057], [2.361, 2.481, 5.257]], "Si": [[2.24, 7.753, 7.287], [4.62, 9.359, 4.347], [6.287, 3.416, 0.685], [0.972, 7.783, 4.399], [2.257, 10.355, 8.45], [2.145, 5.137, 4.081], [4.694, 8.353, 10.191], [9.087, 10.413, 0.436], [0.647, 2.795, 2.486], [9.288, 2.948, 0.068], [6.535, 7.233, 2.027], [4.001, 2.963, 4.846], [1.337, 3.471, 6.307], [7.818, 3.207, 4.316], [4.021, 7.765, 1.971], [8.005, 7.606, 7.49], [2.269, 6.56, 10.008], [5.861, 0.639, 10.15], [4.747, 4.799, 2.651], [0.042, 8.535, 8.884], [8.705, 4.832, 8.116], [0.398, 5.127, 1.61], [7.384, 10.472, 8.431], [2.857, 3.787, 8.999], [4.393, 6.162, 8.134]]}}, "run_times": ["melt and quench on the learned potential PET-MAD-S 1.6 (with VASP's single points, to correct its pressure), 6 runs (99 to 102 atoms): 3,871 to 6,408 s each on 4 vCPUs (AMD EPYC, Intel Xeon).", "r²SCAN+rVV10 relaxation in VASP, 6 runs (99 to 102 atoms): 283 to 392 s each on 16 vCPUs (AMD EPYC, Intel Xeon).", "r²SCAN response to a field in VASP, 4 runs (99 to 102 atoms): 659 to 990 s each on 16 vCPUs (AMD EPYC).", "r²SCAN+rVV10 force constants in VASP, 4 runs (99 to 102 atoms): 364 to 575 s each on 16 vCPUs (AMD EPYC, Intel Xeon).", "r²SCAN+rVV10 elastic constants in VASP, 5 runs (99 to 102 atoms): 620 to 803 s each on 16 vCPUs (AMD EPYC, Intel Xeon).", "HSE06 levels in VASP, 4 runs (99 to 102 atoms): 116 to 157 s each on 16 vCPUs (AMD EPYC).", "r²SCAN optical spectrum in VASP, 4 runs (99 to 102 atoms): 361 to 1,024 s each on 16 vCPUs (AMD EPYC).", "r²SCAN+rVV10 elastic constants in VASP, with no result: 1,031 s on 16 vCPUs (AMD EPYC)."]}